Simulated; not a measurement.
{"formula": "AgTiS2", "space_group": "P6_3/mmc", "property": "electric field gradients and quadrupole couplings", "method": {"name": "r²SCAN", "program": "dft", "known_error": "In our tests on 74 crystals, 83 quadrupole couplings of various elements lay typically 10% from the measured ones, and within 25% four times in five, though small ones can be far off."}, "notes": ["The gradients are for atoms at rest. Vzz is the tensor's principal value of largest size. A coupling is the size of eQVzz/h, for the isotope's tabulated quadrupole moment Q (Stone, IAEA, INDC(NDS)-0833, 2021)."], "caution": "Some of these results are doubtful; see the notes after them.", "structure": {"cell": {"a": 3.4, "c": 15.382}, "sites": [["Ag", "2c", "1/3", "2/3", 0.25], ["Ti", "2a", 0, 0, 0], ["S", "4f", "1/3", "2/3", 0.0936]], "relaxed_in": "r²SCAN", "starting_structure": "a calculated one from the Alexandria database"}, "values": {"sites": {"Ag": {"Vzz_1e21_V_per_m2": -16.7, "asymmetry": 0.0}, "Ti": {"Vzz_1e21_V_per_m2": -3.12, "asymmetry": 0.0, "Vzz_axis": "along c", "isotope": "49Ti", "quadrupole_coupling_size_MHz": 18.6, "highest_NQR_line_MHz": 3.99}, "S": {"Vzz_1e21_V_per_m2": 5.04, "asymmetry": 0.0, "isotope": "33S", "quadrupole_coupling_size_MHz": 8.46, "highest_NQR_line_MHz": 4.23}}}, "ground_state": {"method": "r²SCAN", "program": "dft", "energy_above_hull_meV_per_atom": 68, "magnetic_order": "none"}, "notes_on_the_results": {"notes": ["At Ag and S, a coarser mesh of k-points may change the gradient by up to a quarter, or by 0.04 × 10²¹ V/m² where it is small."]}, "run_times": {"this_property": ["r²SCAN single point with electric field gradients (8 atoms, 3,456 k-points): 9 s on 16 vCPUs (AMD EPYC).", "r²SCAN single point with electric field gradients (8 atoms, 1,805 k-points): 17 s on 4 vCPUs (AMD EPYC).", "Together these used 3.5 vCPU-minutes."]}}